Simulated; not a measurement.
{"formula": "RhICl2", "space_group": "C2/m", "property": "electric field gradients and quadrupole couplings", "method": {"name": "r²SCAN+rVV10", "program": "dft", "known_error": "In our tests on 74 crystals, 83 quadrupole couplings of various elements lay typically 10% from the measured ones, and within 25% four times in five, though small ones can be far off."}, "notes": ["The gradients are for atoms at rest. Vzz is the tensor's principal value of largest size. A coupling is the size of eQVzz/h, for the isotope's tabulated quadrupole moment Q (Stone, IAEA, INDC(NDS)-0833, 2021).", "Spin–orbit coupling is left out, which can move the gradients at and beside I. In our tests it moved some heavy elements' by next to nothing, and Bi's in Bi₂Se₃ by over half.", "The remaining notes are on the crystal's structure and ground state.", "In our tests on compounds of Rh, Ir, Pd, Pt or Au with oxygen or a halogen, the gap in r²SCAN+rVV10 was typically 30 to 50% narrower than HSE06's, which may itself be too wide."], "structure": {"cell": {"a": 6.068, "b": 11.241, "c": 6.125, "beta": 103.82}, "sites": [["Rh", "4g", 0, 0.1715, 0], ["I", "4i", 0.2225, 0, 0.2477], ["Cl", "8j", 0.2355, 0.3194, 0.2241]], "relaxed_in": "r²SCAN+rVV10", "starting_structure": "a calculated one from the Open Quantum Materials Database"}, "values": {"sites": {"Rh": {"Vzz_1e21_V_per_m2": 1.29, "asymmetry": 0.64}, "I": {"Vzz_1e21_V_per_m2": -76.2, "asymmetry": 0.17, "isotope": "127I", "quadrupole_coupling_size_MHz": 1267, "highest_NQR_line_MHz": 378}, "Cl": {"Vzz_1e21_V_per_m2": -19.3, "asymmetry": 0.4, "Vzz_axis": "at 88° to its shortest bond (to Rh)", "isotope": "35Cl", "quadrupole_coupling_size_MHz": 38.0, "highest_NQR_line_MHz": 19.5}}}, "ground_state": {"method": "r²SCAN+rVV10", "program": "dft", "energy_above_hull_meV_per_atom": 3, "magnetic_order": "none"}, "notes_on_the_results": {"notes": ["By Löwdin's projections, Cl's p orbital along the axis of Vzz holds 1.98 electrons, and the two across it 1.67 each on average. These counts move charge from anions to cations, so they compare only between sites with like neighbours, and to about 0.03 electron. In our tests such counts followed large changes of a gradient, but not always those of about 10%."]}, "run_times": {"this_property": ["r²SCAN+rVV10 single point with electric field gradients (8 atoms, 192 k-points): 28 s on 4 vCPUs (Intel Xeon).", "r²SCAN+rVV10 single point (8 atoms, 192 k-points): 47 s on 4 vCPUs (Intel Xeon).", "Together these used 5.0 vCPU-minutes."]}}